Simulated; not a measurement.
{"formula": "CuZn2Ga", "space_group": "P4/mmm", "property": "electric field gradients and quadrupole couplings", "method": {"name": "r²SCAN", "program": "dft", "known_error": "In our tests on 74 crystals, 83 quadrupole couplings of various elements lay typically 10% from the measured ones, and within 25% four times in five, though small ones can be far off."}, "notes": ["The gradients are for atoms at rest. Vzz is the tensor's principal value of largest size. A coupling is the size of eQVzz/h, for the isotope's tabulated quadrupole moment Q (Stone, IAEA, INDC(NDS)-0833, 2021)."], "caution": "Some of these results are doubtful; see the notes after them.", "structure": {"cell": {"a": 3.31, "c": 5.153}, "sites": [["Cu", "1a", 0, 0, 0], ["Zn", "2h", 0.5, 0.5, 0.2408], ["Ga", "1b", 0, 0, 0.5]], "relaxed_in": "r²SCAN", "starting_structure": "a calculated one from the Alexandria database"}, "values": {"sites": {"Cu": {"Vzz_1e21_V_per_m2": -2.01, "asymmetry": 0.0, "Vzz_axis": "along c (towards a neighbouring Ga)", "isotope": "63Cu", "quadrupole_coupling_size_MHz": 10.7, "highest_NQR_line_MHz": 5.34}, "Zn": {"Vzz_1e21_V_per_m2": -4.06, "asymmetry": 0.0, "isotope": "67Zn", "quadrupole_coupling_size_MHz": 12.0, "highest_NQR_line_MHz": 3.59}, "Ga": {"Vzz_1e21_V_per_m2": -7.77, "asymmetry": 0.0, "isotope": "69Ga", "quadrupole_coupling_size_MHz": 32.1, "highest_NQR_line_MHz": 16.1}}}, "ground_state": {"method": "r²SCAN", "program": "dft", "energy_above_hull_meV_per_atom": 97, "magnetic_order": "none"}, "notes_on_the_results": {"notes": ["By Löwdin's projections, Cu's d orbitals hold 9.79 electrons, and dxy + dx²−y² − (dxz + dyz)/2 − dz² is +0.03, with z along the axis of Vzz. These counts move charge from anions to cations, so they compare only between sites with like neighbours, and to about 0.03 electron. A positive imbalance makes Vzz more positive, but uneven p orbitals, which aren't counted, often outweigh it.", "At Zn and Ga, a coarser mesh of k-points may change the gradient by up to a quarter, or by 0.04 × 10²¹ V/m² where it is small."]}, "run_times": {"this_property": ["r²SCAN single point with electric field gradients (4 atoms, 17,280 k-points): 25 s on 16 vCPUs (Intel Xeon).", "r²SCAN single point with electric field gradients (4 atoms, 7,056 k-points): 40 s on 4 vCPUs (Intel Xeon).", "r²SCAN single point (4 atoms, 3,528 k-points): 30 s on 4 vCPUs (Intel Xeon).", "Together these used 11 vCPU-minutes."]}}